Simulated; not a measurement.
{"formula": "Cu3PO4", "space_group": "P-3m1", "property": "refractive index and optical absorption", "method": {"name": "r²SCAN by independent particles, moved to HSE06's gap, without excitons, local fields, phonons or spin–orbit coupling", "program": "dft", "known_error": "In our tests on 54 crystals with direct gaps over 1.2 eV, it missed the refractive index measured below the gap by 3% on average, while Abbe numbers were about a quarter too high, and absorption near the edge was often only half the measured."}, "notes": ["The onsets share the error of HSE06's gap. In our tests on 80 compounds of Cu or Ag, HSE06 missed the measured gap by 0.35 eV on average, and was usually too narrow.", "The remaining notes are on the crystal's structure and ground state.", "r²SCAN binds monovalent Cu in oxides too weakly against divalent Cu and the metal, by about 0.1 eV for each Cu atom in our test against measurement. So it makes Cu₂O unstable against CuO and Cu, though the real one is stable.", "r²SCAN puts Cu's and Ag's filled d levels too high, so such a compound's gap is typically 0.8 to 1.5 eV too narrow, and can close."], "caution": "Some of these results are doubtful; see the notes after them.", "values": {"refractive_index_at_long_wavelengths": 2.08, "electronic_permittivity": 4.33, "refractive_index_at_589_nm": 2.24, "refractive_index_at_589_nm_by_polarisation": {"across c": 2.26, "along c": 2.21}, "birefringence_at_long_wavelengths": 0.001, "birefringence_at_589_nm": 0.046, "abbe_number": null, "onset_of_direct_absorption_at_1_per_μm_eV": 2.5, "onset_above_band_gap_eV": 0.53, "onset_of_direct_absorption_at_10_per_μm_eV": 2.92, "direct_absorption_at_589_nm_per_μm": 0, "efficiency_of_an_ideal_solar_cell_0.5_μm_thick_by_direct_absorption_percent": 9.5}, "structure": {"cell": {"a": 6.308, "c": 5.272}, "sites": [["Cu", "6i", 0.1332, 0.8668, 0.2343], ["P", "2d", "1/3", "2/3", 0.8077], ["O", "2d", "1/3", "2/3", 0.0991], ["O", "6i", 0.2018, 0.7982, 0.6999]], "relaxed_in": "r²SCAN", "starting_structure": "a calculated one from the Open Quantum Materials Database"}, "ground_state": {"method": "r²SCAN", "program": "dft", "energy_above_hull_meV_per_atom": 98, "magnetic_order": "none"}, "notes_on_the_results": {"notes": ["Every transition is moved up by 1.34 eV, which makes the least direct gap 2.46 eV, as in HSE06. The band gap in HSE06 is 1.97 eV, and without phonons nothing is absorbed between the two.", "The transition across r²SCAN's least direct gap, at Γ, is forbidden or nearly so: its Kane energy 2|p|²/m is under 0.01 eV. The first transition at that point whose mean Kane energy is 1 eV or more lies 2.68 eV higher.", "Some polarisation reaches 1 per μm at 2.49 eV, and at 2.80 eV all of them do, a spread of 0.31 eV. By axis, it is first reached at 2.49 eV across c and 2.80 eV along c.", "Up to 9 eV, the mean ε₂, smoothed, has peaks of 3.2 at 3.5 eV, 1.9 at 6.1 eV and 3.0 at 7.7 eV.", "The mean index rises by 0.3268 from 656 to 486 nm, for an Abbe number of 3.8, which doesn't count, since the crystal absorbs at or near those wavelengths.", "Sunlight (AM1.5G) offers 15.3 mA/cm² above the band gap of 1.97 eV, of which a film 500 nm thick on a mirror, with no reflection at its front, absorbs 6.3. With only the radiative loss of a perfect absorber with that gap, a film's efficiency would be 9.5%. That counts only direct absorption. With so indirect a gap a real film also absorbs with a phonon's help, as silicon does, and could be far more efficient. That is as uncertain as the absorption near the edge.", "The shift exceeds the gap that it corrects, so the strength of the absorption near the edge is uncertain."]}, "run_times": {"this_property": ["HSE06 single point with band energies (16 atoms, 5×5×5 k-mesh, bands at 1 k-point): 73 s on 16 vCPUs (AMD EPYC).", "r²SCAN single point with independent-particle optics, 2 runs (16 atoms, 180 k-points): 11 s (1 k-point for the optics, 21 empty bands) and 21 min (43 empty bands) on 4 vCPUs.", "Together these used 1.8 vCPU-hours."]}}